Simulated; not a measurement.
{"title": "A matched pair for the selective deposition of Mo: MoCl₅, with thiophene as the inhibitor, on Mo(110) and on Si₃N₄", "precursor": "MoCl₅ [molybdenum pentachloride]", "inhibitor": "thiophene", "series": ["Selective deposition: MoCl₅ [molybdenum pentachloride], after each inhibitor, on two surfaces. The first is bare Mo(110), and the second is amorphous Si₃N₄ with 4.3 NH₂ and 4.3 NH per nm²"], "method": "Plane-wave PAW DFT, on periodic slabs. Learned potentials quenched any glass and proposed the poses and paths, and r²SCAN+rVV10 refined the lowest, so it gives the structures, bond lengths and charges. The other functionals' energies are single points on those structures, with hybrids only where the slab has a gap. A lower pose or path may exist, and only a few sorts of first reaction were searched. On a layer those were up to three sorts at what is left of the surface, and one attack on the inhibitor.", "known_errors": "Such calculations failed our test of whether they predict a measured selectivity. A kinetic rule, which we fixed beforehand, turned their energies into a call of growth on one surface, on the other, or with no selectivity. It was right for 22 of 50 published cases (44%), where always saying “no selectivity” is right for 25. Of the 25 selective cases it got 6 and had 3 backwards, and it called 9 of the other 25 selective. Where all the functionals agreed it was right for 19 of 38. On 24 further cases it got 11, as does that same guess. This tests the slabs, the energies and that rule together, and says nothing of any one energy's accuracy. The simpler comparisons of rates that are given here weren't tested themselves, and neither they nor the methods' agreement should be read as a forecast of whether or where a film grows. Each surface is one small, ideal patch, which is taken to stay as it is. A rate is that of the most reactive site that was found, however scarce, so a face with few such sites can seem as reactive as one with many. Steps, grain boundaries, dirt, later reactions, the precursor's decomposition in the gas and the growth of nuclei are left out, so a ratio of first steps' rates isn't a film's selectivity. This method's transition states missed our check against measurements: r²SCAN+rVV10 put 18 of 19, mostly of small molecules on silicon and metals, lower against the gas than experiments do, and was off by 0.38 eV on average (76% of their mean size, or 3.7 decades in a rate at 250 °C), and rev-vdW-DF2 by 0.30 eV (59%). A second check judged r²SCAN+rVV10's mean errors by pass marks that we fixed beforehand. Its measurements are mostly of small molecules, and its desorptions mostly of weakly bound ones, near 200 K. The 55 free-energy barriers to desorption from metals were 22% off, mostly too high, which passes, but is no better than guessing one value for all (rev-vdW-DF2 was 30% off, mostly too low, and misses). Without Au and Ag r²SCAN+rVV10's error is 32%, which would miss. The 31 on bare oxides and graphite were 18% off, which passes (rev-vdW-DF2 was 29% off, and misses). The 20 prefactors of desorption were 1.5 decades off, mostly too high, which only just passes, but is no better than guessing one value for all. The 16 free-energy barriers to a first reaction on metals were 26% off, mostly too low, which misses (rev-vdW-DF2 was 26% off, mostly too low, and misses). The 14 free-energy barriers to a layer's decomposition on metals were 51% off, mostly too high, which misses, and is no better than guessing one value for all (rev-vdW-DF2 was 50% off, and misses). The worst was four times too high, in a perfect layer that left its fragments no free site, and 3 more layers gave no value. The 10 chances that a precursor reacts at a collision were 4.2 decades off, too high in 8, which misses, and is no better than guessing one value for all (rev-vdW-DF2 was 4.0 decades off, too high in 8, and misses). About half of those references are our estimates from the dose that saturates a face, whereas the calculation is for its best site. The 12 chances that H₂ or CH₄ reacts at a collision with a metal were 1.6 decades off, too high in 12, which passes (rev-vdW-DF2 was 1.0 decades off, too high in 10, and passes). The 43 full layers' densities were 27% off, which misses. On metals the outcome was right for 42 of 43 molecules that react on heating, and 18 of 27 that leave whole, which misses. Another 5 of its slowest cases hadn't ended. No rate was checked for a precursor of Mo, Ru or Hf, on a native oxide, or for any precursor on a layer. The Si₃N₄ slab isn't in its lowest form. The values here count from the slab as it was prepared, unless they say otherwise.", "definitions": "Energies are electronic ones, in eV, with no zero-point term. A binding energy, a top and a reaction energy count from the surface and the molecule apart, and are negative where they lie lower. A reaction's top is its highest saddle, or what stands in for one, and its products may lie higher still. Its barrier is that top above the whole molecule's bound state, as it's given. No barrier was searched between that state and the gas or a path's start, so the desorption barrier is taken as the binding's size. A reaction's values are those of the site where its path was followed, and its product may lie lower at another. A table of the fastest reaction's rates takes each method's own fastest at each temperature. But on a layer each reaction's way in from the gas was followed too, and gives the top where it's the harder step. A star marks what is bound to the surface, and ·H a molecule or ligand that has taken up a hydrogen.", "rates": {"about": "Rates are by transition-state theory, from each named method's energies on r²SCAN+rVV10's structures, with a value for each temperature. The spread is the range of the methods' logarithms. rev-vdW-DF2 and optB88-vdW are close kin, so their agreement shows little. Gases are ideal, with their translation, rigid rotation, symmetry number and spin. Calculated vibrations are r²SCAN+rVV10's harmonic ones, of the whole molecule and of the surface's light atoms that it engages. A small imaginary one counts as real, and any under 50 cm⁻¹ is raised to that. Vibrations from the clean face are r²SCAN+rVV10's harmonic ones for the same sort of state without the inhibitor, so they leave out any entropy that crowding takes. Estimated vibrations come from a rule of ours, which turns a gas's rigid motions into soft vibrations and is fitted to calculated ones, so their prefactors are only typical ones. On 919 calculated states, most of them outside that fit, it misses the free energy's thermal part by 12% on average (about 13-fold in a rate at 280 °C), and by far more with bulky ligands, so it's shifted to match a like calculated state where there is one. Every site is taken to cover 0.2 nm², to match the calculated one, to ignore its neighbours and to trap each molecule that strikes it while it's empty. Desorption follows from that by detailed balance. “At once” marks a constant over kT/h, about 10¹³ s⁻¹, where this theory fails and no spread is given. A reaction's rate is how fast an unreacted site is converted for good, if that were its only reaction. A product can fall back until its by-product leaves, or until a further step uses it up, which is assumed to take a second. Only the time that a site spends unreacted is counted, so a rate can exceed that step's. A reaction with no barrier, whose product lies below the bound molecule, is taken straight from the gas, with no wait as that molecule, so its rate is an upper limit. The rate includes the wait for a molecule, so it can't exceed the collisions, and methods that all reach that limit may still differ on the barrier. Tunnelling, other conformers and a weakly bound molecule's free gliding are left out, so the spread isn't the whole error. These are single steps on an ideal face, and not rates of growth.", "celsius": [250, 400, 550], "pressures_Pa": {"inhibitor": 100}}, "surfaces": {"Mo(110)": {"is": "bare Mo(110)", "work_function_eV": {"r²SCAN+rVV10": 4.74}}, "Si₃N₄": {"is": "amorphous Si₃N₄ with 4.3 NH₂ and 4.3 NH per nm²", "note": "This is one patch of 1.2 nm² of one glass, whose sites differ from each other and from other patches'. Its top has tetrahedra that share an edge, which may be unusually reactive.", "slab's_band_edges_from_the_vacuum_eV": {"r²SCAN+rVV10": {"highest_filled": -4.53, "lowest_empty": -0.76}, "HSE06-D3(BJ)": {"highest_filled": -5.15, "lowest_empty": -0.75}}}}, "precursor_on_the_clean_surfaces": {"Mo(110)": {"cell": "1.12 nm², 64 atoms before the gas, 3×3 k-points and 510 eV", "doubts": ["Some of these results are doubtful; see the notes after them."], "whole_molecule": {"held_by": "4 bonds between its Mo and the face's Mo and 8 bonds between its Cl and the face's Mo", "shortest_distances_Å": {"its Mo to the face's Mo": 2.58, "its Cl to the face's Mo": 2.41}, "its_most_stretched_bond": "Mo–Cl, by 16%", "bader_charge_of_the_bound_molecule_e": -1.8, "binding_energy_eV": {"r²SCAN+rVV10": -6.78, "rev-vdW-DF2": -6.31, "optB88-vdW": -6.23, "spread": "0.55 eV (8%)"}, "vibrations": "calculated", "desorption": {"log10_prefactor_per_second_at_400_C": 17.4, "log10_rate_constant_per_second": {"r²SCAN+rVV10": [-46.6, -32.3, -23.3], "rev-vdW-DF2": [-42.0, -28.8, -20.4], "optB88-vdW": [-41.3, -28.2, -19.9], "spread": [5.3, 4.1, 3.4]}}}, "fastest_reaction_by_r²SCAN+rVV10_at_400_C": {"equation": "MoCl₅ → MoCl₄* + Cl*", "doubts": ["Some of these results are doubtful; see the notes after them."], "sort": "scission of its Mo–Cl bond", "bader_charge_of_the_gas's_atoms_at_its_end_e": -2.19, "vibrations": "calculated", "notes_on_the_results": {"doubts": ["No barrier was found on the path to its product, so its rate is an upper limit."]}}, "notes_on_the_results": {"doubts": ["The search for poses also met a reacted state (MoCl₅ → MoCl₃* + Cl* + Cl*) at about -7.7 eV in r²SCAN+rVV10, below the bound molecule and every product on the surface that is given. No path to it is given, so the molecule may be held more firmly than these values and rates suggest."]}}, "Si₃N₄": {"cell": "1.16 nm², 105 atoms before the gas, 1×1 k-points and 510 eV", "doubts": ["Some of these results are doubtful; see the notes after them."], "whole_molecule": {"held_by": "1 bond between its Mo and the face's N and 2 hydrogen bonds between its Cl and the face's H", "shortest_distances_Å": {"its Mo to the face's N": 1.88, "its Cl to the face's H": 2.08}, "its_most_stretched_bond": "Mo–Cl, by 10%", "bader_charge_of_the_bound_molecule_e": -0.68, "binding_energy_eV": {"r²SCAN+rVV10": -2.49, "rev-vdW-DF2": -2.27, "optB88-vdW": -2.47, "HSE06-D3(BJ)": -2.83, "spread": "0.56 eV (22%)"}, "vibrations": "calculated", "desorption": {"log10_prefactor_per_second_at_400_C": 18.3, "log10_rate_constant_per_second": {"r²SCAN+rVV10": [-4.3, 0.8, 3.9], "rev-vdW-DF2": [-2.2, 2.4, 5.2], "optB88-vdW": [-4.1, 0.9, 4.1], "HSE06-D3(BJ)": [-7.5, -1.8, 1.9], "spread": [5.3, 4.2, 3.3]}}}, "fastest_reaction_by_r²SCAN+rVV10_at_400_C": {"equation": "N–H* + MoCl₅ → N–MoCl₄* + HCl", "sort": "exchange of its Cl with the face's N–H", "lengths_at_its_top_Å": {"N–H, parting": 3.25, "Mo–Cl, parting": 3.53, "Mo–N, forming": 1.92}, "vibrations": "calculated", "log10_prefactor_per_second_at_400_C": 12.4, "notes_on_the_results": {"doubts": ["At its path's end the HCl has given its proton to another atom, so its desorption energy includes its forming again."]}}, "other_reactions": [{"equation": "MoCl₅ → MoCl₅*, with new covalent bonds", "r²SCAN+rVV10": {"reaction_energy_eV": -1.59}, "notes_on_the_results": {"doubts": ["At 400 °C its product mostly falls back."]}}], "notes_on_the_results": {"doubts": ["One of the face's protons moved to, or well towards, another atom under the bound molecule. The binding includes that, and no barrier to it was searched for."]}}}, "inhibitor_on_the_clean_surfaces": {"Mo(110)": {"cell": "1.12 nm², 64 atoms before the gas, 3×3 k-points and 510 eV", "whole_molecule": {"held_by": "6 bonds between its C and the face's Mo and 1 bond between its S and the face's Mo", "shortest_distances_Å": {"its C to the face's Mo": 2.15, "its S to the face's Mo": 2.46}, "its_most_stretched_bond": "C–S, by 9%", "bader_charge_of_the_bound_molecule_e": -1.05, "binding_energy_eV": {"r²SCAN+rVV10": -2.88, "rev-vdW-DF2": -2.63, "optB88-vdW": -2.47, "spread": "0.41 eV (14%)"}, "vibrations": "calculated", "desorption": {"log10_prefactor_per_second_at_400_C": 17.4, "log10_rate_constant_per_second": {"r²SCAN+rVV10": [-9.9, -3.8, 0.1], "rev-vdW-DF2": [-7.5, -1.9], "optB88-vdW": [-5.9, -0.7, 2.6]}}}, "fastest_reaction_by_r²SCAN+rVV10_at_400_C": {"equation": "thiophene → C₄H₄S*, with its ring open", "doubts": ["Some of these results are doubtful; see the notes after them."], "sort": "scission of its C–S bond", "lengths_at_its_top_Å": {"C–S, parting": 1.83}, "bader_charge_of_the_gas's_atoms_at_its_end_e": -1.58, "barrier_eV": {"r²SCAN+rVV10": 0.05, "rev-vdW-DF2": 0.05, "optB88-vdW": 0.02, "spread": "0.03 eV"}, "vibrations": "calculated", "log10_prefactor_per_second_at_400_C": 12.6, "notes_on_the_results": {"doubts": ["Its saddle is very loose, or another motion's."]}}, "log10_rate_of_the_fastest_reaction_per_site_per_second": {"r²SCAN+rVV10": [5.4, 5.3, 5.3], "rev-vdW-DF2": [5.4, 5.3, 5.3], "optB88-vdW": [5.4, 5.3, 5.3], "spread": [0.0, 0.0, 0.0]}}, "Si₃N₄": {"cell": "1.16 nm², 105 atoms before the gas, 1×1 k-points and 510 eV", "whole_molecule": {"held_by": "no bond or hydrogen bond, going by distances", "shortest_distances_Å": {"its H to the face's N": 2.52}, "bader_charge_of_the_bound_molecule_e": -0.01, "binding_energy_eV": {"r²SCAN+rVV10": -0.55, "rev-vdW-DF2": -0.49, "optB88-vdW": -0.62, "HSE06-D3(BJ)": -0.67, "ωB97M-V": -0.61, "spread": "0.18 eV (33%)"}, "vibrations": "calculated", "desorption": {"log10_prefactor_per_second_at_400_C": 15.4, "log10_rate_constant_per_second": {"r²SCAN+rVV10": [11.4, 12.3, 12.9], "rev-vdW-DF2": [12.0, 12.8, "at once"], "optB88-vdW": [10.8, 11.8, 12.5], "HSE06-D3(BJ)": [10.3, 11.5, 12.2], "ωB97M-V": [10.8, 11.9, 12.5], "spread": [1.7, 1.3, null]}}}, "reactions": "None was found, of the sorts that are searched."}}, "inhibitor_layers": {"Mo(110)": {"form": "a layer of C₄H₄S from thiophene, held by S–Mo and C–Mo bonds (thiophene → C₄H₄S*)", "molecules_in_the_cell": 4, "molecules_per_nm2": 2.6, "height_Å": 3.0, "bonds_to_the_face": {"C–Mo": {"for_each_molecule": 7.0, "mean_Å": 2.32}, "S–Mo": {"for_each_molecule": 2.0, "mean_Å": 2.46}}, "share_of_the_face_hidden_from_above": 0.85, "widest_opening_with_one_missing_Å": 5.4, "energy_of_adding_the_first_eV": {"r²SCAN+rVV10": -4.49, "rev-vdW-DF2": -4.17, "optB88-vdW": -3.99, "spread": "0.50 eV (11%)"}, "notes_on_the_results": {"doubts": ["With one more molecule, other bonds changed as DFT relaxed it, so a denser layer of further products may form."]}}, "Si₃N₄": {"no_layer": "No layer was built, since by r²SCAN+rVV10 the whole molecule leaves within a second even at 100 °C, and no reaction that was found would leave a lasting product within an hour at 1 kPa and up to 400 °C."}}, "precursor_on_a_layer_with_one_molecule_missing": {"Mo(110)": {"cell": "1.54 nm², with 115 atoms in the slab and its layer, 2×2 k-points and a cutoff of 510 eV", "not_searched": ["No further reaction was searched, since in the learned potential the precursor reacts freely with the face itself."], "whole_molecule": {"held_by": "bonding of its Cl to the face's Mo", "shortest_distances_Å": {"its Cl to the face's Mo": 2.52}, "bader_charge_of_the_bound_molecule_e": -1.48, "binding_energy_eV": {"r²SCAN+rVV10": -4.36, "rev-vdW-DF2": -3.54, "optB88-vdW": -3.68, "spread": "0.82 eV (19%)"}, "vibrations": "estimated", "desorption": {"log10_prefactor_per_second_at_400_C": 18.1, "log10_rate_constant_per_second": {"r²SCAN+rVV10": [-22.7, -13.6, -7.8], "rev-vdW-DF2": [-14.8, -7.4, -2.8], "optB88-vdW": [-16.1, -8.4, -3.6], "spread": [7.9, 6.2, 5.0]}}}, "fastest_reaction_by_r²SCAN+rVV10_at_400_C": {"equation": "MoCl₅ → MoCl₄* + Cl*", "doubts": ["Some of these results are doubtful; see the notes after them."], "sort": "scission of its Mo–Cl bond", "vibrations": "from the clean face and estimated", "notes_on_the_results": {"doubts": ["No barrier was found on the path to its product, so its rate is an upper limit.", "That nothing hinders its way from the gas is the learned potential's finding alone."]}}, "log10_rate_of_the_fastest_reaction_per_site_per_second": {"r²SCAN+rVV10": [4.1, 4.1, 4.0], "rev-vdW-DF2": [4.1, 4.1, 4.0], "optB88-vdW": [4.1, 4.1, 4.0], "spread": [0.0, 0.0, 0.0]}, "other_reactions": [{"equation": "MoCl₅ → its products* (Mo–Cl parted)", "doubts": ["Some of these results are doubtful; see the notes after them."], "notes_on_the_results": {"doubts": ["No barrier was found.", "That nothing hinders its way from the gas is the learned potential's finding alone."]}}]}}, "run_times": {"about": "Measured hours of all the calculations that this pair draws on, most of which other records share. A card is a GPU.", "programs": ["dft", "dft", "PET-MAD-S 1.6.0", "simple-dftd3 1.7"], "r²SCAN+rVV10": {"core_hours": 603.64}, "rev-vdW-DF2": {"core_hours": 62.3}, "optB88-vdW": {"core_hours": 65.99}, "HSE06-D3(BJ)": {"core_hours": 0.11, "card_hours": 0.07}, "ωB97M-V": {"core_hours": 0.26, "card_hours": 0.01}, "searches, and other runs": {"core_hours": 143.64, "card_hours": 0.1}}}